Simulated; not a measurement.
{"formula": "NpAsS", "space_group": "P2_1/m", "property": "magnetic ground state among collinear orders", "method": {"name": "r²SCAN", "program": "dft", "known_error": "On compounds of Ce, Yb and the actinides in our tests, it told rightly whether a magnet has a net moment or is an antiferromagnet in 29 of 41, and gave moments to 30 of 43 that have no magnetic order."}, "notes": ["The moments are spins alone, and a site's is that within a sphere whose radius is about 0.4 of its atom's shortest bond.", "The values with spin–orbit coupling rest on a further run, with no atom moved and the spins started along c. All the others leave it out.", "The polarisation is averaged over about 0.1 eV.", "A partly filled 5f shell has several states in r²SCAN, and a calculation can end in one that is up to 0.1 eV per atom above the lowest, with another gap and another ranking of the magnetic orders. In our tests, r²SCAN's volumes for metals with moments on uranium, plutonium or americium ran from 6% too small to 15% too large. An order of the 5f electrons can distort a crystal far more here than it really does: in our tests it strained a cubic one by 3.5%.", "The moments on neptunium are the spins alone, without the orbital moment, which opposes the spin and is usually as large or larger. The real moments on neptunium, and their order, may be quite different, and in many such metals they vanish.", "DFT can miss strong correlation in the 5f bands of neptunium, so the real states at the Fermi level may be quite different.", "r²SCAN can give a metal moments that are too large, or that the real one lacks, and can choose the wrong order."], "caution": "Some of these results are doubtful; see the notes after them.", "structure": {"cell": {"a": 3.946, "b": 3.898, "c": 8.544, "beta": 90.72}, "sites": [["Np", "2e", 0.2397, 0.25, 0.29], ["As", "2e", 0.7108, 0.25, 0.005], ["S", "2e", 0.2545, 0.25, 0.6299]], "relaxed_in": "r²SCAN", "starting_structure": "a calculated one from the Materials Project"}, "values": {"magnetic_order": "ferromagnetic", "kind_of_order_is_decided_in_this_method": false, "net_moment_μB_per_formula_unit": 3.96, "magnetisation_T": 0.7, "site_moments_μB": {"Np": 3.63, "S": -0.05}, "spin_polarisation_at_fermi_level_percent": 54, "with_spin_orbit": {"sizes_of_spin_moments_μB": {"Np": 3.47}, "net_spin_moment_μB_per_formula_unit": 3.83}, "without_it_on_the_same_k_points": {"sizes_of_spin_moments_μB": {"Np": 3.63}, "net_spin_moment_μB_per_formula_unit": 3.98}, "list_of_orders_from_another_structure_or_filling": [{"order": "spins opposed in half of the Np–Np pairs at 3.90 Å, half at 4.56 Å, all at 5.51 Å and half at 5.58 Å", "energy_meV_per_magnetic_atom": -95}, {"order": "spins opposed in none of the Np–Np pairs at 3.90 Å, all at 4.56 Å, none at 5.51 Å and all at 5.58 Å", "energy_meV_per_magnetic_atom": -9.2}, {"order": "spins opposed in none of the Np–Np pairs at 3.90 Å, all at 4.56 Å, none at 5.51 Å and none at 5.58 Å", "energy_meV_per_magnetic_atom": -0.8}, {"order": "parallel spins", "energy_meV_per_magnetic_atom": 0}]}, "ground_state": {"method": "r²SCAN", "program": "dft", "energy_above_hull_meV_per_atom": 0}, "notes_on_the_results": {"notes": ["By their coarse meshes of k-points, the list's energies can be several meV off.", "The crystal's relaxation began in space group P4/nmm with 6 atoms in the primitive cell, and didn't keep that symmetry.", "The magnetic order is undecided, since the lowest states are too close to rank with confidence. One of them has opposed spins and no net moment, and the values are for another. The pairs that S bridges at over 140° are Np–S–Np at 5.55 Å (152°).", "This is the lowest state found from six collinear starts. The list's distances and energies, per Np, are from rougher runs with fewer k-points, on the structure to which parallel spins first relaxed. With the two compared states relaxed and with the full k-points, the best other state lies 3.6 meV per Np higher. The list leaves out further states, from +8.7 up.", "Parallel spins gain 127 meV per Np by a distortion that changes the crystal's symmetry, to which an opposed order led, and the comparison allows for that. Much of that gain may come from another filling of the f orbitals, and not from the atoms' moves.", "The list is from before parallel spins gained 127 meV per Np, so its differences hold much of that gain, and aren't couplings of the spins.", "Spin–orbit coupling takes the ground state's density of states at the Fermi level from 0.11 to 0.15 per eV per atom."]}}